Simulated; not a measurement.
{"formula": "FeCrN2", "space_group": "I-42d", "property": "magnetic moments under pressure", "method": {"name": "r²SCAN, from cells of slightly less and more volume with the shape and atoms relaxed, at 0 K", "program": "dft", "known_error": "In our tests of r²SCAN on three strongly magnetic metals, the net moment's fall with pressure was within 12% of the measured one in two of them, but three times too small in YFe₂, and in 29 crystals whose d ln m/d ln V was 1 or more, another meta-GGA found no magnetic order in half, and typically differed by a factor of two in the rest."}, "notes": ["The remaining notes are on the crystal's structure and ground state.", "r²SCAN can give a metal moments that are too large, or that the real one lacks, and can choose the wrong order."], "values": {"log_moment_slope_with_log_volume": 0.76, "hydrostatic_bulk_modulus_GPa": 193}, "structure": {"cell": {"a": 4.426, "c": 8.837}, "sites": [["Fe", "4a", 0, 0, 0], ["Cr", "4b", 0, 0, 0.5], ["N", "8d", 0.2719, 0.25, 0.125]], "relaxed_in": "r²SCAN", "starting_structure": "a calculated one from the Alexandria database"}, "ground_state": {"method": "r²SCAN", "program": "dft", "energy_above_hull_meV_per_atom": 71, "magnetic_order": "ferrimagnetic"}, "notes_on_the_results": {"notes": ["With 2% less and more volume (steps of 0.02 in ln V), and the shape and atoms relaxed, in the same magnetic order, the pressure changes by +4.02 and −3.72 GPa, which is a bulk modulus of 193 GPa. Each 1% of volume changes a by 0.35% and c by 0.31%.", "The integral of the spin density's size, which is 1.52 μB per atom, changes by −1.54% when squeezed and by +1.49% when stretched, so d ln m/d ln V is 0.76. The net moment doesn't change."]}, "run_times": {"this_property": ["r²SCAN relaxation in a fixed cell, 5 runs (8 atoms, 1,024 k-points, spin-polarised): from 10 s to 37 s (both of those: 3 steps) on 16 vCPUs, summing to 1.9 min."]}}